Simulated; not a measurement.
{"what": "The passage of one Bi atom through monolayer h-BN with a 21.8° tilt boundary of pentagons and heptagons, with B–B bonds.", "series": ["Metals through monolayer h-BN with a 21.8° tilt boundary of pentagons and heptagons, with B–B bonds (the metal changes)", "Bi through openings in monolayer h-BN (the opening changes)"], "method": "Plane-wave PAW DFT in our DFT code, with a smooth cutoff about 510 eV, Gaussian smearing of 0.01 eV, a dipole correction and a search for lower electronic states at each minimum and top. Structures, and every value that names no other method, are from r²SCAN+rVV10 on Γ alone, at its own lattice constant. The values of HSE06+rVV10, rev-vdW-DF2, RPBE are single points at those structures, and not their own minima or saddles. HSE06's rVV10 has our DFT code's own fitted damping. RPBE has no dispersion. The periodic cell is neutral, with one guest, and the sheet free-standing, with no substrate, metal film or field. Energies are static, with no zero-point or thermal terms, and with collinear spin and no spin–orbit coupling.", "search": "The learned potential PET-MAD-S 1.6 proposed the structures: it dropped the atom on up to ten spots of each face (or of one, where they're alike) and put it at 16 random places in the sheet, all within 2.3 Å of the defect's middle, and relaxed 9 ways through, of which 3 had their minima relaxed in DFT. The minima and tops given here were then relaxed in r²SCAN+rVV10, with every atom free and the cell fixed, the tops by a climbing elastic band. The atom was also dropped into the widest channel in r²SCAN+rVV10 itself. The path is the lowest over all those hops, which may be joined through copies by symmetry. Hops that looked far lower than the highest weren't climbed. No path was tried on which the atom stays behind in place of one of the sheet's, so a lower route may exist.", "lab_check": "The barriers are unchecked, as we found no measured one for a metal's passage through a known opening. Against related measurements, mostly on supported sheets or bulk crystals, r²SCAN+rVV10 missed two of our marks. Taking a top under the free atom's energy plus 0.3 eV as passable, it gave 4 of 5 reported outcomes (3 of them inferred with DFT's help), but not the only one that was blocked, Au at bilayer silica. For K on graphene it gave a binding 46% (0.46 eV) stronger, and a height just over 7% lower, than those on graphite, against marks of 25% and 7%. It met our marks on 6 bond lengths in graphene's holes (1.2% off on average; 4 are EXAFS fits of N-doped carbon powders) and on adatoms' sites and magnetism (5 of 6 right, but not Co's site).", "known_errors": "The search can miss a lower path or minimum. A second one, with other random starts and twice the effort, moved 5 of 58 random cases' barriers by over 0.1 eV: one down by 0.4 eV (53%), and four up by 8 to 14%. Another learned potential led DFT to a barrier over 0.1 eV lower in 2 of 27 (by 4 to 5%), and to such a deeper minimum in 1 of 28 (by 7% of its binding). Cells about twice as large moved 10 barriers by 0.05 eV on average (1.5% of their mean, but 45% of the smallest), and their binding energies by up to 7%, though the cases that depend most on the k-mesh weren't among them. In 4 cases VASP, on the same structures, differed by up to 0.02 eV in the barrier (at most 8%) and up to 0.13 eV in the binding energy (29% of that one).", "definitions": "A minimum counts if the guest has pulled none of the sheet's atoms from its place and lies within 3.1 Å of the defect's axis, or else only where no other was found. A landing is the lowest such one that an atom dropped from that side relaxed into, which can lie within the sheet, or at which the proposed paths stopped at over 0.5 Å from the middle on that side, if the way from there has the same top. A barrier is the path's top over that landing, so it leaves out the energy to get away again afterwards. The binding energy is the free atom's and the empty sheet's, less that of the deepest minimum that counts, which needn't lie on the path. A height is over the sheet's middle plane, as that lies about the atom. The solid metal is rhombohedral Bi.", "empty_sheet": {"cell": "B48N48", "unstrained_lattice_constant_A": 2.499, "faces_are_alike": false, "widest_straight_channel_radius_to_the_nuclei_A": 1.59, "buckling_A": 2.13, "cell_moment_muB": {"r²SCAN+rVV10": 0.0, "HSE06+rVV10": 0.0, "rev-vdW-DF2": 0.0, "RPBE": 0.0}, "highest_filled_and_lowest_empty_level_from_the_upper_vacuum_eV": {"r²SCAN+rVV10": [-5.38, -2.05], "HSE06+rVV10": [-5.95, -1.81]}, "about": "The cell holds two opposed boundaries, 9.7 Å apart, and its sides were relaxed before the guest came. The second has the other element's like bonds, and the levels can be its."}, "free_atom_moment_muB": {"r²SCAN+rVV10": 3.0, "HSE06+rVV10": 3.0, "rev-vdW-DF2": 3.0, "RPBE": 3.0}, "outcome": "In r²SCAN+rVV10 the cell's moment is 3 μB at the upper landing and 1 at the top, so the barrier assumes that the spin changes freely on the way.", "energies": {"barrier_from_above_eV": {"r²SCAN+rVV10": 7.69, "HSE06+rVV10": 7.83, "rev-vdW-DF2": 7.16, "RPBE": 7.13}, "barrier_from_below_eV": {"r²SCAN+rVV10": 7.69, "HSE06+rVV10": 7.83, "rev-vdW-DF2": 7.16, "RPBE": 7.13}, "binding_energy_eV": {"r²SCAN+rVV10": 0.28, "HSE06+rVV10": 0.28, "rev-vdW-DF2": 0.32, "RPBE": -0.04}, "top_over_the_free_atom_eV": {"r²SCAN+rVV10": 7.41, "HSE06+rVV10": 7.55, "rev-vdW-DF2": 6.84, "RPBE": 7.17}, "deepest_minimum_over_the_solid_metal_eV": {"r²SCAN+rVV10": 2.27}, "top_over_the_solid_metal_eV": {"r²SCAN+rVV10": 9.96}, "deepest_minimum_over_an_adatom_on_the_perfect_sheet_eV": {"r²SCAN+rVV10": -0.1, "HSE06+rVV10": -0.1, "rev-vdW-DF2": -0.14, "RPBE": -0.07}, "top_over_an_adatom_on_the_perfect_sheet_eV": {"r²SCAN+rVV10": 7.59, "HSE06+rVV10": 7.73, "rev-vdW-DF2": 7.02, "RPBE": 7.06}}, "agreement": {"barrier_from_above": "The 4 functionals span 0.70 eV (9% of r²SCAN+rVV10's value), and agree on the sign.", "binding_energy": "The 4 functionals span 0.36 eV (129% of r²SCAN+rVV10's value), and differ in sign.", "top_over_the_free_atom": "The 4 functionals span 0.71 eV (10% of r²SCAN+rVV10's value), and agree on the sign."}, "rates": {"about": "log₁₀ of the passages a second of an atom at the upper landing, by Arrhenius's law with an assumed, and not calculated, attempt frequency of 10¹³ per second. It leaves out getting away on the far side, and the atom's leaving by easier ways.", "at_100_C": {"r²SCAN+rVV10": -90.9, "HSE06+rVV10": -92.8, "rev-vdW-DF2": -83.7, "RPBE": -83.3, "spread_in_decades": 9.5}, "at_400_C": {"r²SCAN+rVV10": -44.6, "HSE06+rVV10": -45.6, "rev-vdW-DF2": -40.6, "RPBE": -40.4, "spread_in_decades": 5.2}}, "landing_from_above": {"height_A": 3.09, "nearest_neighbours_A": {"B": [3.05, 3.05]}, "guest_hirshfeld_moment_muB": 2.55, "guest_bader_charge_e": 0.09, "largest_move_of_a_sheet_atom_A": 0.05, "cell_moment_muB": {"r²SCAN+rVV10": 3.0, "HSE06+rVV10": 3.0, "rev-vdW-DF2": 3.0, "RPBE": 3.0}, "highest_filled_and_lowest_empty_level_from_the_upper_vacuum_eV": {"r²SCAN+rVV10": [-4.94, -3.22], "HSE06+rVV10": [-5.23, -3.13]}}, "landing_from_below": {"height_A": -3.09, "nearest_neighbours_A": {"B": [3.05, 3.05]}, "guest_hirshfeld_moment_muB": 2.55, "guest_bader_charge_e": 0.09, "largest_move_of_a_sheet_atom_A": 2.19, "cell_moment_muB": {"r²SCAN+rVV10": 3.0, "HSE06+rVV10": 3.0, "rev-vdW-DF2": 3.0, "RPBE": 3.0}, "highest_filled_and_lowest_empty_level_from_the_upper_vacuum_eV": {"r²SCAN+rVV10": [-4.94, -3.23], "HSE06+rVV10": [-5.25, -3.15]}}, "top_of_the_path": {"height_A": 0.31, "nearest_neighbours_A": {"N": [2.09], "B": [2.1, 2.14, 2.41]}, "guest_hirshfeld_moment_muB": 0.06, "guest_bader_charge_e": 0.25, "sheet_bonds_opened": ["B–B from 1.66 to 3.28 Å", "B–N from 1.52 to 3.42 Å"], "largest_move_of_a_sheet_atom_A": 1.99, "cell_moment_muB": {"r²SCAN+rVV10": 1.0, "HSE06+rVV10": 1.0, "rev-vdW-DF2": 1.0, "RPBE": 1.0}, "highest_filled_and_lowest_empty_level_from_the_upper_vacuum_eV": {"r²SCAN+rVV10": [-4.09, -2.32], "HSE06+rVV10": [-4.35, -2.24]}, "energy_of_bending_the_sheet_alone_eV": 11.36}, "path": {"about": "From above to below, in r²SCAN+rVV10. Energies count from the landing from above, and the images' include the smearing's entropy.", "steps": [{"minimum_eV": 0.0, "height_A": 3.09, "nearest_neighbours_A": {"B": [3.05, 3.05]}}, {"hop": "climbed", "top_eV": 7.69, "images_height_A": [3.09, 2.77, 2.03, 0.31, -1.43, -2.26, -3.4, -3.62, -3.42], "images_eV": [0.0, 0.78, 2.14, 7.69, 4.81, 1.92, 0.21, 0.07, 0.03], "images_cell_moment_muB": [3.0, 3.0, 1.0, 1.0, 1.0, 1.0, 3.0, 3.0, 3.0]}, {"minimum_eV": 0.03, "height_A": -3.42, "nearest_neighbours_A": {"B": [3.7, 3.7, 3.9]}}, {"hop": "not climbed, as it looked far lower than the highest"}, {"minimum_eV": 0.0, "height_A": -3.09, "nearest_neighbours_A": {"B": [3.05, 3.05]}}], "crosses_this_far_from_the_axis_A": 0.5, "higher_paths_tops_eV": [7.97, 8.25]}, "structures": {"about": "Cartesian positions in Å, from r²SCAN+rVV10, of the guest and of 24 of the sheet's atoms about its way.", "cell": [[13.252, 0.0, 0.0], [0.0, 19.331, 0.0], [0.0, 0.0, 14.0]], "empty": ["N 2.84 1.18 1.08", "B 0.93 -3.14 0.40", "B 1.44 0.83 1.02", "B 1.44 -0.83 1.02", "N 0.45 -1.79 0.70", "B 3.67 0.00 1.03", "N 2.84 -1.18 1.08", "N 2.35 -3.44 0.35", "B 3.33 -2.42 0.64", "B -0.96 -1.41 0.66", "N -3.78 -1.18 1.08", "B -3.30 -2.42 0.64", "N -1.87 -2.55 0.48", "B -2.95 0.00 1.03", "N -1.51 0.00 0.80", "N -3.78 1.18 1.08", "B -3.30 2.42 0.64", "N 0.00 -4.20 0.11", "B -1.41 -3.88 0.17", "N -1.87 2.55 0.48", "N 0.45 1.79 0.70", "B -0.96 1.41 0.66", "B 0.93 3.14 0.40", "B 3.33 2.42 0.64"], "landing_from_above": ["Bi 0.79 0.00 3.93", "N 2.85 1.18 1.10", "B 0.93 -3.13 0.39", "B 1.44 0.83 1.07", "B 1.44 -0.83 1.07", "N 0.45 -1.79 0.69", "B 3.68 0.00 1.04", "N 2.85 -1.18 1.10", "N 2.35 -3.43 0.35", "B 3.33 -2.41 0.64", "B -0.96 -1.41 0.66", "N -3.78 -1.18 1.09", "B -3.30 -2.42 0.64", "N -1.87 -2.54 0.47", "B -2.95 0.00 1.03", "N -1.51 0.00 0.80", "N -3.78 1.18 1.09", "B -3.30 2.42 0.64", "N 0.00 -4.19 0.09", "B -1.41 -3.88 0.16", "N -1.87 2.54 0.46", "N 0.45 1.79 0.69", "B -0.96 1.41 0.66", "B 0.93 3.13 0.38", "B 3.33 2.41 0.64"], "landing_from_below": ["Bi 0.78 0.00 -3.93", "N 2.85 1.17 -1.11", "B 0.93 -3.13 -0.38", "B 1.44 0.83 -1.07", "B 1.44 -0.83 -1.07", "N 0.45 -1.79 -0.69", "B 3.68 0.00 -1.04", "N 2.85 -1.18 -1.10", "N 2.35 -3.43 -0.34", "B 3.33 -2.41 -0.64", "B -0.96 -1.41 -0.65", "N -3.78 -1.18 -1.09", "B -3.30 -2.42 -0.64", "N -1.87 -2.54 -0.46", "B -2.95 0.00 -1.03", "N -1.51 0.00 -0.80", "N -3.78 1.18 -1.09", "B -3.30 2.42 -0.64", "N 0.00 -4.19 -0.09", "B -1.41 -3.88 -0.15", "N -1.87 2.54 -0.47", "N 0.45 1.79 -0.70", "B -0.96 1.41 -0.66", "B 0.93 3.13 -0.39", "B 3.33 2.41 -0.65"], "top_of_the_path": ["Bi 0.01 -0.46 1.77", "N 2.72 1.14 1.09", "B 1.14 -3.68 1.22", "B 1.30 1.17 1.27", "B 1.85 -1.75 2.63", "N 0.84 -2.85 2.33", "B 3.57 -0.07 1.26", "N 2.91 -1.35 1.69", "N 2.48 -3.62 0.69", "B 3.39 -2.52 0.95", "B -0.59 -2.43 2.16", "N -3.63 -1.10 1.38", "B -3.16 -2.50 1.31", "N -1.77 -3.05 1.61", "B -2.98 0.26 1.39", "N -1.68 0.77 1.69", "N -3.88 1.30 0.95", "B -3.41 2.58 0.52", "N 0.08 -4.50 0.66", "B -1.34 -4.24 0.88", "N -2.01 2.91 0.56", "N 0.33 2.20 1.05", "B -1.14 1.97 1.15", "B 0.85 3.38 0.41", "B 3.22 2.41 0.55"]}, "run_times": ["relaxation with r²SCAN+rVV10 in our DFT code (2 atoms): 4 s on 8 vCPUs (AMD EPYC).", "starting structures, relaxed by the learned potential PET-MAD-S 1.6 (96 atoms): 117 s on 4 vCPUs (AMD EPYC).", "relaxation with r²SCAN+rVV10 in our DFT code (96 atoms): 33 s on 16 vCPUs (AMD EPYC).", "r²SCAN+rVV10 relaxations in our DFT code, with searches for lower electronic states, 14 runs (96 to 97 atoms): 25 to 1,346 s each on 16 vCPUs (AMD EPYC, Intel Xeon).", "a search for resting places and paths, by the learned potential PET-MAD-S 1.6 (97 atoms): 2,608 s on 8 vCPUs (AMD EPYC).", "r²SCAN+rVV10 climbing elastic band in our DFT code, with a search for lower electronic states at its top, 3 runs (97 atoms): 1,586 to 2,135 s each on 16 vCPUs (AMD EPYC, Intel Xeon).", "single points in our DFT code, with searches for lower electronic states, by r²SCAN+rVV10, rev-vdW-DF2, RPBE, 5 runs (1 to 97 atoms): 55 to 278 s each on 16 vCPUs (AMD EPYC, Intel Xeon).", "HSE06+rVV10 single point in our DFT code, started from r²SCAN+rVV10's, with searches for lower electronic states, 5 runs (1 to 97 atoms): 16 to 24 s each on one H200.", "single points in our DFT code, with searches for lower electronic states, by r²SCAN+rVV10 (96 atoms): 126 s on 16 vCPUs (AMD EPYC).", "r²SCAN+rVV10 relaxation of the solid metal in our DFT code (2 atoms): 11 s on 8 vCPUs (AMD EPYC)."]}